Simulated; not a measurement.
{"material": "amorphous Nd₀.₅Zn₀.₅O₀.₉₁N₀.₂₃ on monolayer WSe₂", "family": "amorphous insulators on monolayer channels", "design": {"channel": "WSe2", "host": "Zn", "guest": "Nd", "share": 0.5, "nitrogen": 0.2}, "what": "one periodic stack of amorphous Nd₀.₅Zn₀.₅O₀.₉₁N₀.₂₃ and monolayer WSe₂, with two interfaces", "formula": "Nd31W12Zn31H8N15O59Se24", "method": "A stack is periodic, with one perfect trigonal prismatic sheet of 12 formula units between the two faces of a film of the insulator. The film was melted and quenched alone by the learned potential PET-MAD, with every mass set to 25 u, and four hydrogens on each face, which extra anions balance (two H₂O in an oxide). Restraints kept it within 21 Å, the anions apart, and each hydrogen on an anion near its face. That potential, with D3's dispersion, laid the sheet on the film and set the stack's height. Then r²SCAN+rVV10 relaxed its atoms for up to about eight steps at Γ, and r²SCAN at one other k-point lined up the sheet and the film's middle by the potentials at their atoms. The insulator's edges are medians over 5 cells of the glass alone, which PET-MAD quenched and r²SCAN relaxed. They are from PBE0 with 1/ε∞ of exact exchange, in one snapshot of PET-MAD's zero-point and 300 K vibrations. The sheet is cut from the 2H crystal, as r²SCAN+rVV10 relaxes that. Its edges are the free sheet's in HSE06, each moved as spin–orbit coupling moves r²SCAN's. The code is our DFT code, but for the crystal, the spin–orbit shifts and the glass's ε∞, which are VASP's.", "check_against_measurements": {"summary": "This method failed its check, against 20 barriers for holes by photoemission on MoS₂ and WS₂ of one or more layers. A change of insulator was 1.31 eV off (root mean square), where 0.5 was allowed and predicting no change gives 1.28. The values were 1.0 eV off, and the worst, one each of TiO₂ and ZnO, 2.5 eV. Three changes of channel on silica were 0.95 eV off, against 0.57. Six conduction edges by internal photoemission were from 0.4 eV too low to 1.4 eV too high. These figures are from before hydrogen was tethered to the anions in the melt. The channel's gap, which the barrier for electrons subtracts, is unchecked, as are the density, the permittivity and the bonds.", "properties": {}}, "known_limit": "Where our DFT code holds a lanthanide's 4f shell in the core, it uses pslibrary's PAW files with an added f projector. That projector was set by agreement with VASP, so a repeat in VASP isn't wholly independent.", "caveats": ["The barriers rest on the dipoles of the film's faces, which the potential and the assumed amount of hydrogen set, and the standard errors leave that out. The potential feels no long-range field, and nothing keeps a film unpolarised. So a stack's barriers are for the film's middle, between faces whose own can differ by 2 eV. An insulator that is grown on a sheet may meet it quite differently, and its screening of the sheet's gap isn't included.", "A stack has a gap if r²SCAN gives it over 0.3 eV at its one k-point. The others are averaged in, and the mean is unsound if they are the majority.", "The learned potential treated Nd as La. DFT has Nd with its 4f shell in the core, so the edges leave out any 4f levels.", "By our own rule, a cell is partly crystallised if its cations' strongest Bragg peak is over half a perfect crystal's. Glassy ones have 0.15 to 0.4 of it, and some lie between.", "The hybrid's gaps of these glasses can miss those of real films by about 2 eV either way. Silica's is 9.9 eV against a measured 8.9 (Afanas'ev and Stesmans, 2000).", "The quick quench leaves defects in some films, such as molecules of water, or silicon with under four anions."], "this_stack": {"electron_barrier_ev": 1.788, "hole_barrier_ev": -0.42, "r2scan_gap_at_one_k_point_ev": 0.55}, "mean_of_all_stacks": {"electron_barrier_ev": 1.519, "hole_barrier_ev": -0.146, "percent_with_a_gap": 81.25}, "partly_crystallised": false, "strongest_bragg_peak_of_the_cations": 0.218, "closest_pair_across_without_hydrogen": {"atoms": "Se–O", "angstrom": 3.08}, "hydrogens_on_no_anion": 0, "oxygens_with_two_or_more_hydrogens": 0, "quench_ps": 15.9, "structure_from_learned_potential": {"lattice_angstrom": [[11.424, 0.0, 0.0], [-5.712, 9.894, 0.0], [0.0, 0.0, 26.492]], "sites_fractional": [["W", 0.1675, 0.6363, 0.0597], ["Se", 0.8358, 0.3062, 0.9993], ["Se", 0.8378, 0.3068, 0.1249], ["W", 0.3369, 0.9737, 0.0605], ["Se", 0.0004, 0.6384, 0.9986], ["Se", 0.006, 0.6391, 0.1249], ["W", 0.1706, 0.1392, 0.0621], ["Se", 0.8345, 0.8042, 0.0024], ["Se", 0.8363, 0.8047, 0.1261], ["W", 0.3372, 0.4722, 0.0613], ["Se", 0.0019, 0.1359, 0.0001], ["Se", 0.0046, 0.1404, 0.1255], ["W", 0.5056, 0.8047, 0.0609], ["Se", 0.1695, 0.4697, 0.9979], ["Se", 0.1701, 0.4728, 0.1235], ["W", 0.5031, 0.3061, 0.0622], ["Se", 0.169, 0.9726, 0.999], ["Se", 0.1715, 0.9723, 0.1248], ["W", 0.667, 0.6367, 0.0631], ["Se", 0.3367, 0.3049, 0.9988], ["Se", 0.3361, 0.3064, 0.1249], ["W", 0.8361, 0.9729, 0.0637], ["Se", 0.5045, 0.6378, 0.9982], ["Se", 0.5009, 0.6387, 0.1251], ["W", 0.6705, 0.1401, 0.063], ["Se", 0.3378, 0.8059, 0.9976], ["Se", 0.3361, 0.8028, 0.1196], ["W", 0.8365, 0.473, 0.0623], ["Se", 0.5063, 0.141, 0.9996], ["Se", 0.5013, 0.1378, 0.1249], ["W", 0.0044, 0.8054, 0.0625], ["Se", 0.6694, 0.4724, 0.9996], ["Se", 0.6696, 0.4717, 0.1256], ["W", 0.0028, 0.3051, 0.0616], ["Se", 0.6726, 0.9757, 0.0009], ["Se", 0.6675, 0.9714, 0.1258], ["O", 0.856, 0.6121, 0.5755], ["Nd", 0.8526, 0.8483, 0.8841], ["Nd", 0.9892, 0.9247, 0.3041], ["O", 0.0291, 0.2303, 0.7974], ["O", 0.7288, 0.2056, 0.4248], ["Nd", 0.0812, 0.8036, 0.4729], ["Nd", 0.7249, 0.4601, 0.5088], ["O", 0.7657, 0.4503, 0.8613], ["Nd", 0.1115, 0.6464, 0.2769], ["O", 0.9427, 0.9412, 0.5985], ["O", 0.6773, 0.7328, 0.5787], ["O", 0.4881, 0.6236, 0.5055], ["O", 0.3131, 0.6108, 0.2893], ["O", 0.2785, 0.342, 0.3369], ["O", 0.8381, 0.7076, 0.2753], ["Zn", 0.4626, 0.5326, 0.4422], ["Zn", 0.3361, 0.9762, 0.2739], ["N", 0.3818, 0.7721, 0.6066], ["Zn", 0.664, 0.7938, 0.5041], ["Zn", 0.9754, 0.9961, 0.4938], ["Zn", 0.5382, 0.2643, 0.5891], ["Zn", 0.3655, 0.2745, 0.8561], ["O", 0.4574, 0.9905, 0.7048], ["Nd", 0.7931, 0.6674, 0.393], ["O", 0.2011, 0.9248, 0.7779], ["O", 0.9357, 0.1393, 0.4885], ["Nd", 0.1003, 0.433, 0.7531], ["O", 0.0484, 0.8607, 0.386], ["O", 0.2093, 0.2213, 0.5968], ["Zn", 0.7577, 0.8881, 0.624], ["O", 0.2005, 0.5003, 0.5639], ["O", 0.1362, 0.7119, 0.5439], ["N", 0.7001, 0.0206, 0.6256], ["N", 0.4266, 0.5246, 0.6472], ["N", 0.2139, 0.5044, 0.4461], ["Zn", 0.2851, 0.5705, 0.6308], ["Zn", 0.4732, 0.3039, 0.4189], ["Nd", 0.1234, 0.7419, 0.7186], ["Nd", 0.6569, 0.2308, 0.3392], ["Nd", 0.996, 0.5017, 0.5899], ["O", 0.3945, 0.2134, 0.7817], ["O", 0.759, 0.4608, 0.3401], ["N", 0.1556, 0.0306, 0.5079], ["Zn", 0.8575, 0.7723, 0.5522], ["N", 0.658, 0.4987, 0.7464], ["Zn", 0.4932, 0.5675, 0.5754], ["Zn", 0.5501, 0.9043, 0.5819], ["Nd", 0.2516, 0.9546, 0.8702], ["Zn", 0.4393, 0.7849, 0.2524], ["O", 0.1247, 0.4606, 0.8502], ["N", 0.191, 0.931, 0.637], ["O", 0.2229, 0.0465, 0.2973], ["Zn", 0.2473, 0.8231, 0.6009], ["Zn", 0.7726, 0.0201, 0.2731], ["Zn", 0.5466, 0.3003, 0.7352], ["O", 0.4351, 0.1811, 0.8922], ["O", 0.2119, 0.2983, 0.7147], ["Nd", 0.801, 0.0937, 0.7805], ["O", 0.5152, 0.1453, 0.267], ["Zn", 0.3261, 0.206, 0.3356], ["O", 0.9887, 0.4259, 0.2417], ["O", 0.6956, 0.6885, 0.8363], ["Zn", 0.3599, 0.3294, 0.6399], ["O", 0.6071, 0.4783, 0.4363], ["Nd", 0.1523, 0.3079, 0.5229], ["Zn", 0.3571, 0.0641, 0.6641], ["Nd", 0.6288, 0.2204, 0.86], ["N", 0.481, 0.2544, 0.662], ["Zn", 0.6859, 0.5253, 0.8211], ["O", 0.2561, 0.7577, 0.8655], ["Nd", 0.7957, 0.7818, 0.7532], ["O", 0.1317, 0.5635, 0.6696], ["O", 0.081, 0.5198, 0.347], ["Zn", 0.6745, 0.7153, 0.2503], ["O", 0.8061, 0.8751, 0.3612], ["O", 0.2619, 0.8265, 0.3324], ["Nd", 0.6882, 0.1869, 0.6729], ["O", 0.5624, 0.9142, 0.3895], ["Nd", 0.5022, 0.0256, 0.4482], ["Zn", 0.4168, 0.5187, 0.3076], ["O", 0.5663, 0.4419, 0.5701], ["Nd", 0.5024, 0.8038, 0.69], ["O", 0.735, 0.3143, 0.5994], ["Nd", 0.8191, 0.0581, 0.4059], ["Zn", 0.4011, 0.0345, 0.7678], ["O", 0.9003, 0.2412, 0.7079], ["Nd", 0.3181, 0.6859, 0.3781], ["O", 0.9708, 0.9898, 0.7088], ["O", 0.48, 0.9983, 0.8262], ["O", 0.8959, 0.395, 0.5108], ["O", 0.0181, 0.7967, 0.8789], ["O", 0.1702, 0.1377, 0.8623], ["O", 0.9631, 0.0889, 0.2658], ["O", 0.9033, 0.5905, 0.4443], ["N", 0.3051, 0.829, 0.2315], ["O", 0.5944, 0.9283, 0.5098], ["O", 0.643, 0.8841, 0.8882], ["O", 0.5073, 0.1916, 0.518], ["Zn", 0.0055, 0.8829, 0.6575], ["O", 0.2917, 0.8271, 0.4466], ["O", 0.9166, 0.7085, 0.6896], ["O", 0.3272, 0.3187, 0.4575], ["O", 0.6875, 0.2522, 0.7658], ["Nd", 0.0176, 0.1715, 0.6521], ["N", 0.3976, 0.4566, 0.8429], ["Zn", 0.6969, 0.5122, 0.2855], ["O", 0.9017, 0.9616, 0.8119], ["O", 0.6346, 0.8775, 0.7649], ["Nd", 0.3175, 0.6848, 0.5116], ["Zn", 0.1614, 0.029, 0.5806], ["Nd", 0.0637, 0.2626, 0.881], ["Nd", 0.4209, 0.4734, 0.7402], ["Zn", 0.8114, 0.4581, 0.76], ["N", 0.5472, 0.5192, 0.2586], ["O", 0.681, 0.7536, 0.6809], ["N", 0.6226, 0.8436, 0.2685], ["Nd", 0.449, 0.7791, 0.8301], ["Zn", 0.2134, 0.3586, 0.4058], ["Nd", 0.7828, 0.1695, 0.5405], ["Nd", 0.0217, 0.5934, 0.8633], ["Nd", 0.6979, 0.5692, 0.6439], ["Nd", 0.1376, 0.1027, 0.7723], ["O", 0.3546, 0.635, 0.7539], ["Zn", 0.6145, 0.8112, 0.3435], ["O", 0.8051, 0.1611, 0.3213], ["N", 0.8352, 0.8111, 0.4802], ["Nd", 0.0512, 0.3029, 0.3012], ["Nd", 0.974, 0.4277, 0.4251], ["O", 0.9737, 0.2694, 0.5859], ["N", 0.4173, 0.1401, 0.3837], ["N", 0.9963, 0.5622, 0.7736], ["O", 0.8103, 0.1518, 0.8725], ["Zn", 0.2415, 0.9561, 0.3729], ["O", 0.5047, 0.624, 0.3734], ["O", 0.0228, 0.2448, 0.3866], ["Zn", 0.3343, 0.1687, 0.4978], ["H", 0.3196, 0.863, 0.1955], ["H", 0.9508, 0.3884, 0.2092], ["H", 0.5007, 0.462, 0.2277], ["H", 0.5329, 0.153, 0.2312], ["H", 0.4769, 0.5255, 0.8639], ["H", 0.6131, 0.8865, 0.9221], ["H", 0.3177, 0.4697, 0.8519], ["H", 0.751, 0.0573, 0.8841]]}, "structure_after_r2scan": {"lattice_angstrom": [[11.424, 0.0, 0.0], [-5.712, 9.894, 0.0], [0.0, 0.0, 26.492]], "sites_fractional": [["W", 0.2314, 0.6229, 0.0568], ["Se", 0.8984, 0.2913, 0.9949], ["Se", 0.8988, 0.2915, 0.1202], ["W", 0.3993, 0.9577, 0.0567], ["Se", 0.0651, 0.6248, 0.9939], ["Se", 0.0671, 0.6251, 0.1209], ["W", 0.233, 0.1256, 0.0571], ["Se", 0.8978, 0.7907, 0.9965], ["Se", 0.8997, 0.7905, 0.1216], ["W", 0.3987, 0.458, 0.0578], ["Se", 0.0645, 0.1236, 0.9947], ["Se", 0.068, 0.1264, 0.1214], ["W", 0.5675, 0.791, 0.0574], ["Se", 0.2326, 0.4568, 0.9938], ["Se", 0.2321, 0.4584, 0.121], ["W", 0.5653, 0.291, 0.0573], ["Se", 0.2318, 0.9578, 0.994], ["Se", 0.2332, 0.959, 0.12], ["W", 0.7308, 0.6231, 0.0586], ["Se", 0.3995, 0.2924, 0.9941], ["Se", 0.3989, 0.2911, 0.1207], ["W", 0.9, 0.959, 0.0593], ["Se", 0.5663, 0.6239, 0.9944], ["Se", 0.5648, 0.6245, 0.1214], ["W", 0.7316, 0.124, 0.058], ["Se", 0.3995, 0.7902, 0.994], ["Se", 0.3998, 0.7893, 0.1189], ["W", 0.8991, 0.4594, 0.0576], ["Se", 0.5665, 0.1251, 0.9939], ["Se", 0.564, 0.1234, 0.1205], ["W", 0.0665, 0.7909, 0.0577], ["Se", 0.7317, 0.4585, 0.9945], ["Se", 0.7316, 0.4565, 0.1212], ["W", 0.0666, 0.2917, 0.0577], ["Se", 0.7361, 0.9597, 0.9957], ["Se", 0.7317, 0.9578, 0.1217], ["O", 0.8411, 0.6193, 0.5781], ["Nd", 0.8293, 0.85, 0.882], ["Nd", 0.9806, 0.9142, 0.3131], ["O", 0.0144, 0.2546, 0.7946], ["O", 0.7129, 0.2025, 0.4316], ["Nd", 0.0736, 0.8075, 0.4733], ["Nd", 0.7117, 0.4699, 0.5112], ["O", 0.7476, 0.4497, 0.8544], ["Nd", 0.1277, 0.6333, 0.275], ["O", 0.9316, 0.9586, 0.6007], ["O", 0.6688, 0.742, 0.5804], ["O", 0.4766, 0.6426, 0.5087], ["O", 0.3192, 0.6216, 0.2928], ["O", 0.2531, 0.3374, 0.3405], ["O", 0.8168, 0.6892, 0.3022], ["Zn", 0.4314, 0.5332, 0.4487], ["Zn", 0.3119, 0.9613, 0.2735], ["N", 0.3687, 0.7805, 0.6067], ["Zn", 0.6516, 0.8086, 0.5076], ["Zn", 0.973, 0.0059, 0.4966], ["Zn", 0.5256, 0.2741, 0.588], ["Zn", 0.3488, 0.2789, 0.8563], ["O", 0.4448, 0.9979, 0.702], ["Nd", 0.7711, 0.6937, 0.4053], ["O", 0.1746, 0.9378, 0.7742], ["O", 0.9205, 0.1406, 0.4931], ["Nd", 0.079, 0.4411, 0.7402], ["O", 0.0432, 0.8803, 0.3922], ["O", 0.1953, 0.2313, 0.5938], ["Zn", 0.7425, 0.9014, 0.6234], ["O", 0.1839, 0.5088, 0.5652], ["O", 0.1181, 0.7167, 0.5453], ["N", 0.6874, 0.035, 0.6239], ["N", 0.4128, 0.5347, 0.6483], ["N", 0.2149, 0.5162, 0.4504], ["Zn", 0.271, 0.5805, 0.6299], ["Zn", 0.4657, 0.313, 0.422], ["Nd", 0.0958, 0.7498, 0.7181], ["Nd", 0.6204, 0.1807, 0.3423], ["Nd", 0.9783, 0.5066, 0.5869], ["O", 0.3779, 0.221, 0.7793], ["O", 0.7587, 0.4079, 0.3514], ["N", 0.1471, 0.0253, 0.5102], ["Zn", 0.8471, 0.7805, 0.5533], ["N", 0.6391, 0.5077, 0.7428], ["Zn", 0.4791, 0.5792, 0.5762], ["Zn", 0.5329, 0.9205, 0.5828], ["Nd", 0.2266, 0.9554, 0.8618], ["Zn", 0.4423, 0.7924, 0.2522], ["O", 0.0797, 0.4493, 0.8772], ["N", 0.1683, 0.9318, 0.6401], ["O", 0.214, 0.0447, 0.3008], ["Zn", 0.2258, 0.823, 0.6036], ["Zn", 0.7744, 0.0073, 0.2792], ["Zn", 0.5298, 0.3089, 0.731], ["O", 0.4122, 0.1743, 0.8909], ["O", 0.1907, 0.3061, 0.7128], ["Nd", 0.7932, 0.1075, 0.7717], ["O", 0.5002, 0.1197, 0.2662], ["Zn", 0.311, 0.2074, 0.3396], ["O", 0.0034, 0.4152, 0.2407], ["O", 0.683, 0.6949, 0.8328], ["Zn", 0.3513, 0.341, 0.6352], ["O", 0.5893, 0.4912, 0.4407], ["Nd", 0.1315, 0.3223, 0.5213], ["Zn", 0.3392, 0.0688, 0.6625], ["Nd", 0.6017, 0.2188, 0.8493], ["N", 0.4651, 0.2578, 0.6594], ["Zn", 0.6622, 0.5264, 0.8176], ["O", 0.2326, 0.7589, 0.8592], ["Nd", 0.7759, 0.7981, 0.753], ["O", 0.1134, 0.5817, 0.6667], ["O", 0.0798, 0.5202, 0.3488], ["Zn", 0.6566, 0.6921, 0.2703], ["O", 0.7949, 0.8906, 0.3641], ["O", 0.2362, 0.8203, 0.3312], ["Nd", 0.672, 0.1966, 0.669], ["O", 0.5513, 0.944, 0.3861], ["Nd", 0.4859, 0.035, 0.4535], ["Zn", 0.4052, 0.5183, 0.3188], ["O", 0.55, 0.452, 0.5718], ["Nd", 0.4853, 0.8101, 0.6895], ["O", 0.7236, 0.3275, 0.5973], ["Nd", 0.8064, 0.064, 0.4134], ["Zn", 0.3774, 0.043, 0.7616], ["O", 0.8891, 0.2583, 0.7015], ["Nd", 0.2975, 0.6855, 0.3822], ["O", 0.9431, 0.0085, 0.7116], ["O", 0.4488, 0.9985, 0.8206], ["O", 0.8784, 0.4041, 0.5075], ["O", 0.9974, 0.8, 0.8815], ["O", 0.1537, 0.1485, 0.8596], ["O", 0.964, 0.0812, 0.2716], ["O", 0.8855, 0.6038, 0.4462], ["N", 0.3044, 0.8265, 0.2264], ["O", 0.5848, 0.9459, 0.5101], ["O", 0.6104, 0.8715, 0.8874], ["O", 0.5017, 0.2075, 0.516], ["Zn", 0.9877, 0.8999, 0.6612], ["O", 0.2809, 0.8297, 0.4479], ["O", 0.8945, 0.726, 0.6939], ["O", 0.3095, 0.3229, 0.4608], ["O", 0.6707, 0.2541, 0.7608], ["Nd", 0.0052, 0.1803, 0.6474], ["N", 0.3785, 0.4607, 0.8407], ["Zn", 0.6938, 0.4894, 0.3094], ["O", 0.8883, 0.9805, 0.8148], ["O", 0.6201, 0.8892, 0.7643], ["Nd", 0.2998, 0.691, 0.5139], ["Zn", 0.1479, 0.0335, 0.5825], ["Nd", 0.013, 0.2394, 0.8774], ["Nd", 0.4007, 0.479, 0.738], ["Zn", 0.7949, 0.4657, 0.759], ["N", 0.5436, 0.4966, 0.2804], ["O", 0.6639, 0.7676, 0.6806], ["N", 0.6183, 0.8356, 0.271], ["Nd", 0.4314, 0.7911, 0.8251], ["Zn", 0.1925, 0.3658, 0.4087], ["Nd", 0.7695, 0.1829, 0.5388], ["Nd", 0.0025, 0.5936, 0.8601], ["Nd", 0.6819, 0.5867, 0.6446], ["Nd", 0.1196, 0.1212, 0.7713], ["O", 0.3389, 0.6435, 0.7521], ["Zn", 0.5983, 0.8254, 0.3478], ["O", 0.7962, 0.1499, 0.3252], ["N", 0.821, 0.8249, 0.4819], ["Nd", 0.0291, 0.2885, 0.3082], ["Nd", 0.9211, 0.4255, 0.417], ["O", 0.9596, 0.2834, 0.5851], ["N", 0.4062, 0.1453, 0.3877], ["N", 0.9831, 0.5655, 0.7721], ["O", 0.7646, 0.1419, 0.8631], ["Zn", 0.2352, 0.9601, 0.374], ["O", 0.4908, 0.6421, 0.3805], ["O", 0.9998, 0.2553, 0.3941], ["Zn", 0.3188, 0.1792, 0.5002], ["H", 0.3256, 0.8677, 0.1914], ["H", 0.9601, 0.3642, 0.2109], ["H", 0.4977, 0.4337, 0.2507], ["H", 0.5285, 0.111, 0.2329], ["H", 0.4608, 0.5364, 0.8586], ["H", 0.5741, 0.8785, 0.9195], ["H", 0.2977, 0.4673, 0.8542], ["H", 0.7091, 0.0458, 0.8737]]}, "definitions": "The barrier for holes is the channel's valence edge less the insulator's, and that for electrons is the insulator's conduction edge less the channel's. By our own rule, the glass's valence edge passes over one filled level for every 20 anions, which in oxides usually puts it 0.2 to 0.7 eV under the highest, and with nitrogen can put it further. Its conduction edge passes over up to as many empty levels that are spread over fewer than ten atoms.", "run_times": ["r²SCAN and HSE06 on the channel in our DFT code, 2 runs (3 to 12 atoms): 24 to 45 s each on 16 vCPUs (AMD EPYC, Intel Xeon).", "melt, quench and vibrations of the glass with PET-MAD, 6 runs (111 atoms): 987 to 1,291 s each on 4 vCPUs (Intel Xeon).", "r²SCAN relaxation of the glass in our DFT code, with no result: 482 s on 16 vCPUs (AMD EPYC).", "r²SCAN relaxation of the glass in our DFT code, 5 runs (111 atoms): 195 to 603 s each on 16 vCPUs (AMD EPYC).", "levels of the glass in our DFT code, once with HSE06 and twice with dielectric-dependent PBE0, 5 runs (111 atoms): 433 to 662 s each on 16 vCPUs (AMD EPYC, Intel Xeon).", "melt and quench of the film with PET-MAD, 16 runs (144 atoms): 1,011 to 2,957 s each on 4 vCPUs (AMD EPYC, Intel Xeon).", "relaxation of the sheet on the film with PET-MAD and D3, 16 runs (180 atoms): 258 to 596 s each on 4 vCPUs (AMD EPYC, Intel Xeon).", "r²SCAN+rVV10 relaxation of the stack in our DFT code, 16 runs (180 atoms): 125 to 251 s each on 16 vCPUs (AMD EPYC)."]}